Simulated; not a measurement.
{"formula": "RbLiSrCl4", "space_group": "P2_1/m", "property": "relaxed structure and formation energy", "method": {"name": "r²SCAN+rVV10", "program": "dft"}, "notes": ["A learned potential took the relaxation's first steps, and DFT finished it. No distortion of lower symmetry was looked for, except any that an order of spins or orbitals brings, so the crystal may be unstable against one.", "The hull is built from a list of measured and predicted phases of these elements, in the same method. Most of those were relaxed by a learned potential and then loosely by DFT, which in a few left the potential's cell as it was.", "A label such as Cl1 counts that element's sites, in the structure's order.", "The formation energy is relative to bcc Rb, bcc Li, fcc Sr (ferromagnetic in r²SCAN+rVV10, unlike the real metal; the moments lower that metal by about 8 meV per Sr atom) and Cl₂ molecules.", "Our list of phases has no other structure of this formula, so none was compared.", "The gap of a halide in r²SCAN+rVV10 is typically 25 to 35% too narrow, by our tests."], "structure": {"cell": {"a": 6.722, "b": 6.769, "c": 8.836, "beta": 109.27}, "sites": [["Rb", "2e", 0.2391, 0.25, 0.4376], ["Li", "2e", 0.7203, 0.25, 0.8106], ["Sr", "2e", 0.271, 0.25, 0.9459], ["Cl", "2e", 0.9184, 0.25, 0.646], ["Cl", "2e", 0.9277, 0.25, 0.0756], ["Cl", "4f", 0.4855, -0.0046, 0.7784]], "relaxed_in": "r²SCAN+rVV10", "before_relaxation": {"source": "a calculated one from the Alexandria database", "space_group": "P2_1/m", "cell": {"a": 6.942, "b": 7.019, "c": 9.025, "beta": 108.58}, "sites": [["Rb", "2e", 0.23, 0.25, 0.4367], ["Li", "2e", 0.7307, 0.25, 0.8182], ["Sr", "2e", 0.2776, 0.25, 0.948], ["Cl", "2e", 0.9335, 0.25, 0.6573], ["Cl", "2e", 0.9432, 0.25, 0.076], ["Cl", "4f", 0.4963, 0.0002, 0.7863]]}}, "values": {"formation_energy_eV_per_atom": -2.494, "energy_above_hull_meV_per_atom": 38, "cohesive_energy_eV_per_atom": 3.87, "band_gap_eV": 5.7, "gap_is_direct": true, "least_direct_gap_eV": 5.7, "density_g_per_cm3": 2.82, "volume_Å3_per_atom": 27.11, "magnetic_order": "none", "dimensions_of_bonding": 3, "is_polar": false, "nearest_neighbours_Å": {"Li–Cl": 2.27, "Sr–Cl": 2.9, "Rb–Cl": 3.19}, "neighbours": {"Rb": "8 Cl at 3.19 to 3.55 Å", "Li": "4 Cl (1 at 2.27, 2 at 2.29 and 1 at 2.30 Å) [LiCl₄ tetrahedron, angles 98 to 116°]", "Sr": "8 Cl (6 at 2.90 to 2.96 and 2 at 3.62 Å) and 2 Li at 3.49 and 3.60 Å [1 more Cl at 4.18 Å]", "Cl1": "1 Li at 2.27 Å, 1 Sr at 2.91 Å and 3 Rb (1 at 3.26 and 2 at 3.55 Å)", "Cl2": "1 Li at 2.30 Å, 3 Sr (1 at 2.90 and 2 at 3.62 Å) and 1 Rb at 3.19 Å", "Cl3": "1 Li at 2.29 Å, 2 Sr at 2.94 and 2.96 Å and 2 Rb at 3.39 and 3.49 Å"}, "shortest_distances_of_other_pairs_Å": {"Rb–Li": 3.78}, "lowest_mixture_of_other_formulas": [{"formula": "RbSr2Cl5", "space_group": "P2_1/c", "share_of_atoms": 0.571, "formation_energy_eV_per_atom": -2.795, "structure_is_from": "the Materials Project"}, {"formula": "RbLiCl2", "space_group": "Cmcm", "share_of_atoms": 0.286, "formation_energy_eV_per_atom": -2.208, "structure_is_from": "the Materials Project"}, {"formula": "LiCl", "space_group": "Fm-3m", "share_of_atoms": 0.143, "formation_energy_eV_per_atom": -2.126, "structure_is_from": "the Materials Project"}], "energy_above_that_mixture_meV_per_atom": 38}, "notes_on_the_results": {"notes": ["Through its 4 Cl, Li shares edges with 4 Sr. Through its 8 Cl, Sr shares edges with 4 Li and 4 Sr, and corners with 2 Sr. That count leaves out Rb.", "No moments survive from a start with parallel spins.", "The band gap is direct, at Γ."], "on_the_method": {"known_error": "On compounds with a large volume per atom in our tests, it missed measured formation enthalpies by 0.06 eV per atom and volumes by 1.7% on average. Its competing phases and elements may have used any of our builds. Put on one zero, their energies agreed within 0.13 meV per atom in nine of ten, but about one magnetic run in fifty ended in another state."}}, "run_times": {"relaxation_and_ground_state": ["The learned potential PET-MAD, first guess at the structure, which DFT may not use (14 atoms): 12 s on 4 vCPUs (AMD EPYC).", "r²SCAN+rVV10 single point (14 atoms, 24 k-points, spin-polarised): 25 s on 4 vCPUs (Intel Xeon).", "r²SCAN+rVV10 single point (14 atoms, 96 k-points): 8 s on 16 vCPUs (Intel Xeon).", "r²SCAN+rVV10 relaxation (14 atoms, 24 k-points, 6 steps): 4 s on 16 vCPUs (AMD EPYC).", "r²SCAN+rVV10 single point with band energies, 2 runs (14 atoms, 24 k-points): 7 s (bands at 22 k-points) and 12 s (bands at 84 k-points) on 16 vCPUs (Intel Xeon).", "Together these used 11 vCPU-minutes."]}}